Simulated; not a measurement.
{"formula": "Sr4CuRu3O12", "space_group": "I4/mmm", "property": "orbital make-up of the electronic states", "method": {"name": "r²SCAN+U (U = 3 eV on Cu), with Löwdin's projections of the states", "program": "our DFT code", "known_error": "In our tests on eleven compounds of Cr to Ni, VASP's U, which acts on other orbitals than our DFT code's, gave the d states 1 to 9 points more of the valence edge, in one made the lowest empty state another band's, and moved the d states' centre up by up to 0.4 eV and the anion's p down by up to 0.6 in the five where those were compared, while another choice of orbitals often changes a share by 10 to 60% of itself."}, "notes": ["Our DFT code projects the states on free atoms' orbitals, made orthogonal by Löwdin's method, and our own script averages over energy, so counts and shares are approximate.", "A shell's centre is the mean energy of the middle 80% of its filled states, over all its element's atoms, and its marks are the means around their 10% and 90% points. Its count includes its share of the bonds, so a formally empty shell has one too.", "What a shell has below the lowest energy that is counted, as in the 2s bands of N, O and F, is left out, so its count can be short.", "Energies are from the Fermi level, and states are counted down to −12 eV. A shell may have gaps between its marks, so its centre is a mean and needn't be a level. Weight in a distant band can pull a mark far out, and the centre too.", "The U lowers the filled states of the shell that it acts on and raises the empty ones, so these figures depend on its size.", "Densities of states are of both spins, and are converged to about 5%, except beside narrow peaks and in dips. Those at the Fermi level are averaged over about 0.1 eV, so beside a steep edge they take in its tail.", "The rest of the states lies in shells that aren't named, such as most elements' outer s, or in no orbital, as between the atoms. Most metals' empty p shells aren't projected on, so their neighbours' counts and shares take in part of that weight.", "The empty d shell of Sr is projected on for the shares, and not for the counts.", "The d shell of Sr is wide enough to take in part of the neighbours' states, so its weight at the Fermi level can be too high.", "The remaining notes are on the crystal's structure and ground state.", "r²SCAN+U can choose the wrong magnetic order, or give one to a crystal that really has none.", "With a U, an order of the d orbitals can distort a crystal far more than it really does."], "caution": "The crystal's structure or ground state is in some doubt; see the notes after the results.", "values": {"filled_shells": {"Cu 3d": {"electrons_per_atom": 9.1, "centre_eV": -4.61, "lower_mark_eV": -6.5, "upper_mark_eV": -2.0}, "Ru 4d": {"electrons_per_atom": 5.7, "centre_eV": -4.78, "lower_mark_eV": -7.4, "upper_mark_eV": -0.8}, "O 2p": {"electrons_per_atom": 5.1, "centre_eV": -3.84, "lower_mark_eV": -6.8, "upper_mark_eV": -1.5}}, "states_at_the_fermi_level_per_eV_per_atom": 0.059, "mean_states_per_eV_per_atom_in_ranges_from_the_fermi_level": {"−1.5 to 0 eV": 0.38, "−0.3 to 0 eV": 0.15, "0 to 0.3 eV": 0.12, "0 to 1.5 eV": 0.35}, "shares_at_the_fermi_level_percent": {"Ru 4d": 60, "O 2p": 35, "Sr 4d": 2, "the rest": 3}, "states_at_the_fermi_level_per_eV_per_atom_of_its_element": {"Sr 4d": 0.006, "Cu 3d": 0.004, "Ru 4d": 0.23, "O 2p": 0.034}}, "structure": {"cell": {"a": 7.971, "c": 7.69}, "sites": [["Sr", "8f", 0.25, 0.25, 0.25], ["Cu", "2a", 0, 0, 0], ["Ru", "2b", 0, 0, 0.5], ["Ru", "4c", 0, 0.5, 0], ["O", "4d", 0, 0.5, 0.25], ["O", "4e", 0, 0, 0.2528], ["O", "8i", 0.2596, 0, 0], ["O", "8j", 0.247, 0.5, 0]], "relaxed_in": "r²SCAN+U (U = 3 eV on Cu)", "starting_structure": "a calculated one from the Alexandria database"}, "ground_state": {"method": "r²SCAN+U", "program": "our DFT code", "energy_above_hull_meV_per_atom": 34, "magnetic_order": "antiferromagnetic"}, "notes_on_the_results": {"notes": ["Within 1.5 eV of the Fermi level the density of states, per eV and atom and averaged over about 0.1 eV, is highest (0.61) at +0.85 eV. It stays above half of that from +0.43 to +1.33 eV. Within 1.5 eV of the Fermi level it is lowest (0.053) at +0.10 eV.", "The remaining notes are on the crystal's structure and ground state.", "The crystal's relaxation began in space group Im-3m with 20 atoms in the primitive cell, and didn't keep that symmetry.", "Against the structure on which the magnetic orders were first compared, the lowest one's relaxation strains the crystal by up to 1.5%.", "The electrons with a U may settle in several states, and this is the lowest that a search found in this cell.", "The crystal comes out as a metal with its U, which suits insulators: a U favours moments, and an order of charges or orbitals that would open a gap can be missed.", "The ground state leaves out spin–orbit coupling, which is strong on Ru, and can change or remove the moments, and with them the order and any gap."]}, "run_times": {"this_property": ["Our DFT code, r²SCAN+U single point with density of states, 2 runs (40 atoms, 5×5×5 k-mesh, 9×9×9 k-mesh for the density of states, spin-polarised): 2.7 to 3.9 min each on 16 vCPUs (Intel Xeon).", "Of these, the runs added for the analysis of the shells (methods run: r²SCAN+U) used 63 vCPU-minutes.", "Of these, the runs added for the analysis of the Fermi level (methods run: r²SCAN+U) used 43 vCPU-minutes.", "A calculation may also rest on runs that weren't added for it."]}}